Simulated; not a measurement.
{"formula": "GaSiTe3", "space_group": "P-31m", "property": "relaxed structure and formation energy", "method": {"name": "r²SCAN+rVV10", "program": "dft", "known_error": "On layered crystals in our tests, it missed measured formation enthalpies by 0.08 eV per atom and volumes by 1.9% on average. Its competing phases and elements may have used any of our builds. Put on one zero, their energies agreed within 0.13 meV per atom in nine of ten, but about one magnetic run in fifty ended in another state."}, "notes": ["A learned potential took the relaxation's first steps, and DFT finished it. No distortion of lower symmetry was looked for, except any that an order of spins or orbitals brings, so the crystal may be unstable against one.", "The values with spin–orbit coupling rest on a further run, with no atom moved. All the others leave it out.", "The hull is built from a list of measured and predicted phases of these elements, in the same method. Most of those were relaxed by a learned potential and then loosely by DFT, which in a few left the potential's cell as it was.", "The formation energy is relative to α-Ga, diamond Si and trigonal Te.", "Our list of phases has no other structure of this formula, so none was compared.", "Its two gaps alone don't show whether spin–orbit coupling has inverted the bands.", "With spin–orbit coupling a gap in r²SCAN+rVV10 is usually too narrow, unless the bands are inverted, so it needn't be nearer the real one than the gap without."], "caution": "Some of these results are doubtful; see the notes after them.", "values": {"formation_energy_eV_per_atom": -0.188, "energy_above_hull_meV_per_atom": 51, "cohesive_energy_eV_per_atom": 3.26, "band_gap_eV": 0.31, "gap_is_direct": false, "least_direct_gap_eV": 0.53, "density_g_per_cm3": 5.47, "volume_Å3_per_atom": 29.21, "magnetic_order": "none", "formation_energy_with_spin_orbit_eV_per_atom": -0.182, "band_gap_with_spin_orbit_eV": 0.15, "least_direct_gap_with_spin_orbit_eV": 0.32, "dimensions_of_bonding": 2, "is_polar": false, "nearest_neighbours_Å": {"Si–Si": 2.3, "Si–Te": 2.51, "Ga–Te": 2.87}, "neighbours": {"Ga": "6 Te at 2.87 Å [GaTe₆ octahedron, angles 85 to 98°]", "Si": "1 Si at 2.30 Å and 3 Te at 2.51 Å [SiTe₃, with angles of 114°]", "Te": "1 Si at 2.51 Å and 2 Ga at 2.87 Å"}, "shortest_distances_of_other_pairs_Å": {"Ga–Ga": 3.98}, "lowest_mixture_of_other_formulas": [{"formula": "Ga2Te3", "space_group": "Cc", "share_of_atoms": 0.5, "formation_energy_eV_per_atom": -0.382, "structure_is_from": "the Materials Project"}, {"formula": "Si2Te3", "space_group": "P1", "share_of_atoms": 0.5, "formation_energy_eV_per_atom": -0.097, "structure_is_from": "our own calculations"}], "energy_above_that_mixture_meV_per_atom": 51}, "structure": {"cell": {"a": 6.887, "c": 7.111}, "sites": [["Ga", "2c", "1/3", "2/3", 0], ["Si", "2e", 0, 0, 0.1615], ["Te", "6k", 0.3515, 0, 0.2524]], "relaxed_in": "r²SCAN+rVV10", "before_relaxation": {"source": "a calculated one from the Alexandria database", "space_group": "P-31m", "cell": {"a": 6.949, "c": 7.549}, "sites": [["Ga", "2c", "1/3", "2/3", 0], ["Si", "2e", 0, 0, 0.1534], ["Te", "6k", 0.3516, 0, 0.241]]}}, "notes_on_the_results": {"notes": ["With a gap as narrow as this crystal's, r²SCAN+rVV10 can put the wrong valley lowest, as it does in Ge.", "Through its 6 Te, Ga shares edges with 3 Ga, and corners with 6 Si. Through its 3 Te, Si shares corners with 6 Ga.", "The strongest bonds, judged by their lengths, form layers, and the shortest contact between those is Te–Te at 4.07 Å.", "The relaxed crystal is itself among the listed phases, one built by analogy with a form of AlSiTe₃.", "No moments survive from a start with parallel spins.", "The band gap is indirect, from a point near k = (0.34, 0.31, 0.01) to a point near k = (0.64, −0.28, 0.31). At their nearest, the two edges' k-points lie 0.28 Å⁻¹ apart. The least direct gap lies at a point near k = (0.65, −0.3, 0.26). Here k is in the reciprocal axes of the conventional cell.", "In r²SCAN+rVV10, a gap as narrow as this crystal's is often half the real one, or less."]}, "run_times": {"relaxation_and_ground_state": ["The learned potential PET-MAD, first guess at the structure, which DFT may not use (10 atoms): 13 s on 4 vCPUs (AMD EPYC).", "r²SCAN+rVV10 single point, 4 runs (10 atoms, 4×4×4 k-mesh): from 9 s to 17 s (spin-polarised) on 4 vCPUs (AMD EPYC), summing to 50 s.", "r²SCAN+rVV10 relaxation, 2 runs (10 atoms): 7 s (150 k-points, 2 steps) and 14 s (81 k-points, 8 steps) on 16 vCPUs (AMD EPYC).", "r²SCAN+rVV10 single point with band energies, 3 runs (10 atoms, 96 k-points): from 8 s (bands at 63 k-points) to 17 s (bands at 43 k-points) on 16 vCPUs, summing to 34 s.", "r²SCAN+rVV10 single point with band energies (10 atoms, 96 k-points, bands at 21 k-points): 12 s on 4 vCPUs (AMD EPYC).", "r²SCAN+rVV10+SOC single point with band energies, 2 runs (10 atoms, 4×4×4 k-mesh): 14 s (bands at 11 k-points) and 21 s (with a search for the band edges over many further k-points) on 16 vCPUs (AMD EPYC).", "Together these used 29 vCPU-minutes."]}}